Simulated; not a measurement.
{"formula": "ZrO2", "space_group": "P2_1/c", "property": "point defect", "of": {"defect": "F on O's site", "site": ["O", "4e", 0.4311, 0.1671, 0.6554]}, "method": {"name": "r²SCAN supercell at one k-point, searched from several starting structures in PBEsol, corrected for its size, and set against HSE06's band edges", "program": "VASP 6.6.1, with our DFT code for the band edges and the permittivity, and pydefect 0.10.1 for the correction"}, "notes": ["Charges from +1 to −1 were calculated, in a supercell of 72 atoms whose images lie 9.6 Å apart. There, at one mean-value k-point, away from Γ, VASP relaxed eleven defect structures with PBEsol, and then, with r²SCAN, the best at each charge that the defect held. A relaxation stops, often at its first step in the second functional, once it is predicted to gain under 4 meV more in the first or 8 meV in the second, and that gain is counted. One that runs out of steps may have up to 50 meV left. The size correction (after Kumagai and Oba) uses a static permittivity of 17 to 23 by axis. Of two sites it is on the one that is lowest at a charge of +1, by 0.48 eV in PBEsol. Its other charges were started only there, and on another site its levels may differ.", "The remaining notes are on the crystal's structure and ground state.", "The gap in r²SCAN is typically 20 to 30% too narrow, by our tests."], "caution": "Some of these results are doubtful; see the notes after them.", "structure": {"cell": {"a": 5.154, "b": 5.226, "c": 5.331, "beta": 99.41}, "sites": [["Zr", "4e", 0.2239, 0.0421, 0.2903], ["O", "4e", 0.0503, 0.7573, 0.0222], ["O", "4e", 0.4311, 0.1671, 0.6554]], "relaxed_in": "r²SCAN", "starting_structure": "a calculated one from the Open Quantum Materials Database"}, "values": {"host_band_gap_eV": 5.21, "stable_charges": [1, 0], "further_charges_may_be_stable": true, "transition_levels": [{"charges": "+1/0", "above_valence_band_eV": 4.8, "below_conduction_band_eV": 0.41, "kind": "electron localised at the defect"}], "formation_energy_with_fermi_level_at_valence_band_top_eV": {"+1": -4.31, "0": 0.49}, "formation_energy_with_fermi_level_in_mid_gap_eV": -1.71, "growth_for_these_energies": {"favours_the_defect": "most", "chemical_potentials_from_elements_at_0_K_eV": {"F": -4.96, "O": -5.42}, "in_equilibrium_with": ["solid ZrF₄ from the Materials Project", "solid ZrO (structure by analogy)"]}, "unpaired_electrons": {"+1": 0, "0": 1}, "capture_of_a_carrier": {"charge_before": 0, "captures": "hole", "zero_phonon_line_eV": 4.8, "relaxation_energy_eV": 0.7, "mean_phonon_energy_meV": 69, "huang_rhys_factor": 10.1, "classical_barrier_to_nonradiative_capture_eV": 5.98, "emission_peak_if_radiative_eV": 4.1, "emission_width_at_300_K_eV": 0.56}}, "ground_state": {"method": "r²SCAN", "program": "our DFT code", "energy_above_hull_meV_per_atom": 0, "magnetic_order": "none"}, "notes_on_the_results": {"notes": ["Aligned by the mean electrostatic potential, HSE06's valence-band top lies 0.70 eV below r²SCAN's, and its conduction-band bottom 0.36 eV above r²SCAN's, whose gap is 4.15 eV with the supercell's settings. Unless it is said below, a deep level stays put while those edges move, so its depth changes by that edge's shift.", "At the level (+1/0) the electron is localised on a single Zr (one with 1 F and 6 O neighbours). Its energy is taken from the orbital that it fills, in the distorted cell with that orbital empty, since r²SCAN would spread it out, and moves with the conduction-band bottom from r²SCAN to HSE06. It isn't known whether the defect can turn negative, since no starting structure put a second electron into the first one's distortion.", "At a charge of +1, it has 3 Zr at 2.17 to 2.30 Å and 2 O at 2.50 to 2.56 Å, where O had 3 Zr at 2.05 to 2.16 Å and 2 O at 2.55 to 2.59 Å. At a charge of 0 the defect has the localised electron. 53% of its orbital is on one Zr, with 9% on another Zr nearby. The first Zr's 6 bonds to O, of 2.05 to 2.24 Å, change by between −0.01 and +0.07 Å, and its bond to F, of 2.20 Å, hardly changes.", "At a charge of 0 the defect can capture a hole from the valence-band top, which frees 4.80 eV. The atoms then move, by 1.3 amu^½ Å in mass-weighted distance, and give 0.70 eV to phonons, so the emission peaks at 4.10 eV. Of that relaxation, 0.30 eV is the correction for the cell's size, mostly for the ions' polarisation beyond it. The motion and its forces are only those within the cell. By the forces that set off that motion, the phonons' mean energy is 69 meV, and so the Huang–Rhys factor is 10. That makes the band 0.52 eV wide at half its height in the cold, and 0.56 eV at 300 K. The two states' parabolas cross 6.0 eV up, which is the classical barrier to capture without light. Any error in HSE06's gap passes into these energies. Stiff modes rule the phonons' mean energy, so the Huang–Rhys factor is a lower bound. The hole is taken from its band's edge, though by this method it first traps itself in this crystal, by 0.36 eV, which would lower the zero-phonon line by as much. In our tests in GaN, this method's emission peaks were 0.15 to 0.9 eV too low.", "At a charge of −1 the extra electrons spread widely from each of the search's usual starting structures that settled in PBEsol, whose conduction band lies too low. So four distorted starting structures were relaxed again at a k-point where that band lies 0.08 eV higher. None gave a settled structure with those electrons localised in the gap. A DX centre isn't ruled out.", "F₂ and O₂ are taken as no richer than at 1000 K and 1 bar, and all else is at 0 K. With the Fermi level less than 4.31 eV above the valence-band top its energy is below zero, so it would form until it had pushed the Fermi level back.", "Only the nearest neighbours are listed, so longer bonds may be left out. HSE06 often makes so wide a gap too narrow, by a few tenths of an eV or, in the widest, by over 2 eV, so levels may lie further from one edge or both than is given, and one just inside the true gap may be missed. The edges' error also passes into the formation energies of charged states, and of those with a shallow or localised carrier.", "The remaining notes are on the crystal's structure and ground state.", "The crystal's relaxation moved far from the starting structure."], "on_the_method": {"known_error": "Twenty donors' levels were 0.15 eV from measured ones on average, but the seven deeper than 0.1 eV were 0.4 off and the worst 1.4; formation energies were 0.5 eV off for Schottky and Frenkel pairs, nearly all in halides, and a like calculation of neutral oxygen vacancies was 0.8 eV off."}}, "run_times": {"this_property": ["Our DFT code, r²SCAN single point (12 atoms, 72 k-points): 22 s on 4 vCPUs (Intel Xeon).", "Our DFT code, HSE06 single point with band energies (12 atoms, 40 k-points, bands at 3 k-points): 31 s on 16 vCPUs (AMD EPYC).", "Our DFT code, r²SCAN single point with band energies (12 atoms, 126 k-points, bands at 4 k-points): 12 s on 4 vCPUs (Intel Xeon).", "Our DFT code, r²SCAN DFPT Γ-point phonons, permittivity and Born charges with their ground state (12 atoms, 72 k-points, further k-points of its own for the field's response): 23 s on 16 vCPUs (AMD EPYC).", "pydefect, finite-size charge corrections, 16 runs: 2 to 4 s each on 4 vCPUs (AMD EPYC), summing to 45 s.", "Its runs, timed or not, include those on the perfect crystal, and any on an element, but not those behind its hull of competing phases."]}}